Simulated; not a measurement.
{"formula": "Sr2PdCuSb2", "space_group": "P-6m2", "property": "relaxed structure and formation energy", "method": {"name": "r²SCAN+rVV10", "program": "dft"}, "notes": ["A learned potential took the relaxation's first steps, and DFT finished it. No distortion of lower symmetry was looked for, except any that an order of spins or orbitals brings, so the crystal may be unstable against one.", "The values with spin–orbit coupling rest on a further run, with no atom moved. All the others leave it out.", "The hull is built from a list of measured and predicted phases of these elements, in the same method. Most of those were relaxed by a learned potential and then loosely by DFT, which in a few left the potential's cell as it was.", "In our tests the cohesive energies of 22 transition metals missed by 0.4 eV per atom on average, and a compound carries its elements' errors in proportion.", "The states at the Fermi level are averaged over about 0.1 eV.", "A label such as Sb1 counts that element's sites, in the structure's order.", "Our list of phases has no other structure of this formula, so none was compared."], "structure": {"cell": {"a": 4.495, "c": 9.052}, "sites": [["Sr", "2g", 0, 0, 0.2487], ["Pd", "1c", "1/3", "2/3", 0], ["Cu", "1f", "2/3", "1/3", 0.5], ["Sb", "1d", "1/3", "2/3", 0.5], ["Sb", "1e", "2/3", "1/3", 0]], "relaxed_in": "r²SCAN+rVV10", "before_relaxation": {"source": "a calculated one from the Open Quantum Materials Database", "space_group": "P-6m2", "cell": {"a": 4.534, "c": 9.167}, "sites": [["Sr", "2g", 0, 0, 0.2473], ["Pd", "1c", "1/3", "2/3", 0], ["Cu", "1f", "2/3", "1/3", 0.5], ["Sb", "1d", "1/3", "2/3", 0.5], ["Sb", "1e", "2/3", "1/3", 0]]}}, "values": {"formation_energy_eV_per_atom": -0.922, "energy_above_hull_meV_per_atom": 0, "cohesive_energy_eV_per_atom": 3.93, "band_gap_eV": 0.0, "states_at_fermi_level_per_eV_per_atom": 0.24, "unenhanced_sommerfeld_coefficient_mJ_per_K2_per_mol_of_atoms": 0.56, "density_g_per_cm3": 6.17, "volume_Å3_per_atom": 26.4, "magnetic_order": "none", "formation_energy_with_spin_orbit_eV_per_atom": -0.92, "band_gap_with_spin_orbit_eV": 0.0, "states_at_fermi_level_with_spin_orbit_per_eV_per_atom": 0.25, "dimensions_of_bonding": 3, "is_polar": false, "nearest_neighbours_Å": {"Cu–Sb": 2.6, "Pd–Sb": 2.6, "Sr–Pd": 3.44}, "neighbours": {"Sr": "3 Pd at 3.44 Å, 6 Sb (3 at 3.44 and 3 at 3.45 Å) and 3 Cu at 3.45 Å", "Pd": "3 Sb at 2.60 Å and 6 Sr at 3.44 Å", "Cu": "3 Sb at 2.60 Å and 6 Sr at 3.45 Å", "Sb1": "3 Cu at 2.60 Å and 6 Sr at 3.45 Å", "Sb2": "3 Pd at 2.60 Å and 6 Sr at 3.44 Å"}, "lowest_mixture_of_other_formulas": [{"formula": "SrCuSb", "space_group": "P6_3/mmc", "share_of_atoms": 0.5, "formation_energy_eV_per_atom": -0.83, "structure_is_from": "the Materials Project"}, {"formula": "SrPdSb", "space_group": "P-6m2", "share_of_atoms": 0.5, "formation_energy_eV_per_atom": -1.0, "structure_is_by_analogy": true}], "energy_above_that_mixture_meV_per_atom": -8}, "notes_on_the_results": {"notes": ["The formation energy is relative to fcc Sr (ferromagnetic in r²SCAN+rVV10, unlike the real metal; the moments lower that metal by about 8 meV per Sr atom), fcc Pd (ferromagnetic in r²SCAN+rVV10, unlike the real metal; the moments lower that metal by about 10 meV per Pd atom), fcc Cu and rhombohedral Sb.", "The relaxed crystal is itself among the listed phases, one from OQMD.", "No lower state came from starting with parallel spins."], "on_the_method": {"known_error": "On compounds with a large volume per atom in our tests, it missed measured formation enthalpies by 0.06 eV per atom and volumes by 1.7% on average. Its competing phases and elements may have used any of our builds. Put on one zero, their energies agreed within 0.13 meV per atom in nine of ten, but about one magnetic run in fifty ended in another state."}}, "run_times": {"relaxation_and_ground_state": ["The learned potential PET-MAD, first guess at the structure, which DFT may not use (6 atoms): 10 s on 4 vCPUs (Intel Xeon).", "r²SCAN+rVV10 single point, 5 runs (6 atoms): from 10 s (256 k-points, light settings) to 21 s (726 k-points) on 4 vCPUs (AMD EPYC), summing to 70 s.", "r²SCAN+rVV10 relaxation (6 atoms, 320 k-points, 6 steps): 19 s on 4 vCPUs (AMD EPYC).", "r²SCAN+rVV10 relaxation (6 atoms, 726 k-points, 4 steps): 13 s on 16 vCPUs (AMD EPYC).", "r²SCAN+rVV10 single point with band energies (6 atoms, 405 k-points, bands at 147 k-points): 13 s on 16 vCPUs (AMD EPYC).", "r²SCAN+rVV10 single point with density of states (6 atoms, 196 k-points, 1,568-point k-mesh for the density of states): 24 s on 4 vCPUs (AMD EPYC).", "r²SCAN+rVV10+SOC single point with density of states (6 atoms, 196 k-points, 1,568-point k-mesh for the density of states): 24 s on 16 vCPUs (AMD EPYC).", "Together these used 22 vCPU-minutes."]}}